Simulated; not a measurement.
{"material": "amorphous SiO₂/largely crystalline HfO₂ with an oxide layer of 75% U and 25% Al", "family": "dipole layers between amorphous silica and largely crystalline hafnia", "design": {"dopant": "U", "codopant": "Al", "share": 25}, "added_cations_1e14_per_cm2": {"Al": 1.81, "U": 5.44}, "method": "Learned potentials made this structure. NEP89 quenched the two films, and PET-MAD relaxed them, and then, with every mass set to 25 u, melted the middle of the stack at 5000 K, held it at 3200 K for 4.5 ps, cooled it to 1400 K in 9 ps and then to 100 K, and relaxed it. r²SCAN at 500 eV (PAW, Γ point, dipole correction) then relaxed it for up to 12 steps, towards 0.12 eV/Å. Atoms tagged 0 stayed where the potentials put them, and those tagged 2 moved as one body. The undoped stacks' and crystalline oxides' values were calculated beforehand in the DFT code, with the same PAW files. A threshold shift is the vacuum step of a blank, which is the same stack with a layer of HfO₂, less this stack's.", "check_against_measurements": "This method missed its check: for six elements, differences between mean shifts were 0.32 V off, where 0.25 was allowed and predicting no change gives 0.44. That supports a large change's direction, and not its size. The other quantities are unchecked. Measured with Al alone, in other stacks: +40 mV for each 10¹⁴/cm² (Suarez-Segovia et al., IEEE Electron Device Letters), and +0.12 V for 0.56 nm of its oxide (Zheng et al., IEEE Transactions on Electron Devices, 2022). No measured shift was compared for U.", "limits": "There is no silicon channel, gate metal or fixed charge, and the layer was put at the interface by hand. The potentials have no explicit long-range electrostatics. PET-MAD's energies favour large dipoles more than r²SCAN's do, so it probably exaggerates differences between layers. The slab's free faces can set its gap. The melt's height is fixed by an assumed volume for each oxide, which the added thickness mostly repeats.", "note": "This is one small glass. Its step scatters from glass to glass by 0.6 to 1.2 V, depending on the layer, so only the mean of many is a prediction. A state's shares are as the DFT code divides it among the atoms, and another division would give other shares.", "zero_of_the_shifts": "The blank only adds HfO₂ to HfO₂, which should shift nothing, yet its vacuum step lies 0.26 ± 0.05 V from that of the stack with no layer, for an unknown cause. So the zero of these shifts is unsure by about that much, and those from the blank were mostly more negative than the measured ones. This layer's mean shift is negative from the blank and positive from the stack with no layer, so the calculation doesn't show which way it moves a threshold.", "threshold_shift_of_all_cells_V": {"mean": -0.113, "standard_error": 0.063, "cells": 118, "mean_from_the_stack_with_no_layer": 0.161}, "r2SCAN": {"vacuum_step_hafnia_less_silica_eV": -0.914, "slab_gap_eV": 0.909, "highest_filled_state_shares": {"O": 0.95, "Si": 0.0, "Hf": 0.05, "U": 0.0, "Al": 0.0}, "lowest_empty_state_shares": {"O": 0.13, "Si": 0.0, "Hf": 0.01, "U": 0.86, "Al": 0.0}, "threshold_shift_V": -0.437, "largest_force_left_eV_per_angstrom": 0.104, "dopants": {"Al": {"effective_coordination_number": 3.95, "oxygen_bond_angstrom": 1.782, "share_of_its_oxygens_on_Si": 0.25, "share_of_its_oxygens_on_Hf": 0.88}, "U": {"effective_coordination_number": 4.21, "oxygen_bond_angstrom": 2.01, "share_of_its_oxygens_on_Si": 0.1, "share_of_its_oxygens_on_Hf": 0.77}}, "Si_O_Si_bridges": 46, "oxygens_on_one_Si": 5, "O_O_bonds": 0}, "structure_from_the_learned_potentials": {"cell_angstrom": [10.5, 10.5, 30.0], "elements": "O O O O Si O O Si O Si O Si O O O O O Si Si O O Si Si Si O Si O O O Si O O O Si Si O O O Si O Si O O Si O Si O O Si O O O O O Si O O O O O O Si O Si Si O O O Si O O Si O O Hf O O O O O Hf O Hf Hf O O O Hf Hf O Hf Hf O O Hf Hf O O O O O O O O O Hf O O Hf Hf O O O O O O O Hf O O O Hf Hf Hf O Hf Hf O O O Hf O O O Hf O O O Hf O Hf O Hf O U U O O U U Al O O O O O O O O O O Al O U O O O O O O U O O", "tags": "11101010110011101010101001111111010100000111000000000001100111001111000111221212221211212222211111112212122121221211212111211122221221122111212211111111111111111111111111111", "positions_angstrom": [[2.536, 5.402, 11.348], [7.772, 8.254, 9.807], [9.778, 2.085, 12.096], [5.884, 2.443, 5.55], [0.739, 1.591, 11.576], [0.564, 1.267, 5.465], [9.676, 7.383, 18.157], [8.22, 1.629, 8.35], [8.775, 5.959, 9.364], [4.095, 5.182, 10.576], [4.979, 0.571, 7.316], [3.121, 4.092, 7.733], [4.24, 8.235, 16.801], [0.537, 9.208, 9.769], [10.404, 5.418, 11.385], [8.508, 2.124, 5.311], [9.356, 9.048, 11.782], [9.2, 8.319, 5.927], [1.539, 8.184, 9.023], [8.0, 7.351, 5.321], [5.704, 1.166, 9.702], [5.835, 0.018, 8.569], [7.996, 8.245, 11.44], [1.862, 1.843, 8.827], [3.276, 1.653, 5.681], [4.405, 7.791, 9.112], [8.409, 1.921, 9.902], [3.349, 4.94, 9.076], [1.156, 6.679, 9.491], [1.206, 6.306, 11.065], [8.182, 4.12, 11.25], [1.147, 7.743, 11.869], [7.012, 6.582, 7.598], [8.859, 5.527, 10.929], [3.934, 6.487, 6.22], [3.028, 8.5, 9.578], [9.583, 1.3, 7.547], [5.411, 6.386, 5.526], [4.66, 1.943, 6.5], [0.157, 7.94, 5.278], [6.974, 6.236, 5.997], [0.978, 0.027, 11.98], [3.188, 1.732, 9.71], [8.402, 2.535, 11.383], [1.915, 0.639, 7.736], [9.534, 1.0, 5.944], [1.792, 3.168, 7.865], [2.84, 7.321, 5.361], [8.152, 7.243, 8.559], [7.395, 0.229, 8.162], [2.162, 9.77, 5.475], [4.149, 7.168, 7.662], [7.429, 4.682, 5.679], [3.195, 5.057, 6.445], [1.643, 8.293, 5.858], [4.61, 1.399, 11.902], [4.855, 6.632, 10.167], [9.048, 9.944, 5.676], [7.467, 2.858, 7.592], [8.084, 6.657, 11.815], [4.82, 3.644, 10.556], [5.753, 1.763, 12.98], [4.41, 3.12, 7.589], [1.981, 0.748, 6.09], [4.573, 2.054, 10.415], [0.703, 1.781, 9.948], [5.45, 9.026, 8.983], [1.916, 2.466, 12.252], [7.337, 3.072, 5.984], [9.196, 7.953, 7.53], [1.437, 8.235, 7.455], [0.42, 9.135, 11.392], [8.012, 9.749, 15.556], [5.328, 0.475, 17.049], [2.232, 0.526, 24.294], [0.48, 6.925, 24.718], [4.673, 5.285, 12.283], [2.236, 9.773, 22.71], [0.447, 3.401, 21.139], [5.733, 9.78, 22.706], [9.232, 0.528, 24.292], [5.733, 7.253, 22.907], [7.767, 7.507, 19.353], [5.732, 0.53, 24.29], [6.377, 0.879, 19.777], [6.45, 5.756, 14.582], [5.732, 2.003, 22.9], [5.654, 9.664, 20.621], [7.484, 8.367, 23.19], [7.483, 4.485, 24.663], [5.732, 5.78, 24.295], [0.484, 3.113, 23.192], [3.984, 4.484, 24.667], [10.179, 1.094, 16.958], [2.158, 4.294, 20.504], [9.629, 9.717, 17.002], [4.858, 5.398, 17.284], [7.446, 3.516, 21.011], [3.99, 8.569, 21.093], [2.407, 6.199, 17.49], [0.483, 4.483, 24.663], [9.233, 7.248, 22.897], [2.625, 0.492, 18.13], [7.486, 6.927, 24.717], [6.132, 6.206, 19.527], [7.484, 3.117, 23.189], [2.233, 7.246, 22.904], [3.12, 0.088, 15.339], [3.982, 8.365, 23.194], [9.33, 4.493, 20.426], [7.483, 9.735, 24.665], [0.481, 9.732, 24.661], [1.292, 4.781, 13.734], [2.233, 1.996, 22.902], [7.314, 8.597, 20.987], [0.952, 4.251, 16.832], [3.981, 6.926, 24.722], [5.542, 4.63, 20.574], [9.234, 1.999, 22.902], [8.621, 4.84, 18.419], [4.004, 3.258, 20.987], [4.391, 1.497, 15.509], [3.982, 3.116, 23.192], [4.205, 6.977, 18.515], [5.922, 3.287, 19.063], [2.575, 9.377, 16.821], [2.232, 5.776, 24.295], [5.732, 4.531, 22.708], [3.982, 1.676, 24.718], [3.984, 9.734, 24.667], [3.124, 4.584, 16.557], [7.482, 1.677, 24.716], [9.23, 9.776, 22.707], [7.944, 9.308, 18.134], [6.261, 9.155, 16.922], [9.234, 4.525, 22.706], [0.483, 1.674, 24.721], [0.669, 8.322, 21.052], [0.38, 1.543, 18.752], [2.616, 8.386, 18.817], [9.232, 5.779, 24.289], [5.939, 8.463, 14.951], [0.484, 8.362, 23.189], [2.235, 4.525, 22.711], [0.073, 5.828, 17.456], [4.193, 1.773, 18.909], [6.995, 3.4, 16.3], [2.796, 2.946, 15.173], [7.138, 5.131, 16.784], [5.202, 6.826, 13.707], [6.973, 9.619, 14.121], [9.107, 5.633, 16.026], [4.979, 2.842, 13.921], [7.055, 7.029, 17.204], [3.688, 5.613, 20.033], [0.634, 5.278, 19.514], [6.945, 8.874, 12.499], [0.193, 10.026, 18.82], [8.703, 6.308, 20.583], [3.972, 7.89, 13.0], [5.935, 0.589, 14.109], [7.372, 2.301, 19.662], [5.604, 8.592, 18.872], [2.878, 3.978, 13.364], [9.111, 2.331, 19.361], [0.77, 8.778, 16.309], [3.925, 0.524, 20.369], [4.154, 2.794, 17.178], [7.18, 2.018, 12.306], [2.211, 2.901, 19.022], [1.907, 9.601, 20.321], [3.652, 5.42, 14.798], [1.213, 0.87, 20.62]]}, "structure_after_r2SCAN": {"cell_angstrom": [10.5, 10.5, 30.0], "elements": "O O O O Si O O Si O Si O Si O O O O O Si Si O O Si Si Si O Si O O O Si O O O Si Si O O O Si O Si O O Si O Si O O Si O O O O O Si O O O O O O Si O Si Si O O O Si O O Si O O Hf O O O O O Hf O Hf Hf O O O Hf Hf O Hf Hf O O Hf Hf O O O O O O O O O Hf O O Hf Hf O O O O O O O Hf O O O Hf Hf Hf O Hf Hf O O O Hf O O O Hf O O O Hf O Hf O Hf O U U O O U U Al O O O O O O O O O O Al O U O O O O O O U O O", "tags": "11101010110011101010101001111111010100000111000000000001100111001111000111221212221211212222211111112212122121221211212111211122221221122111212211111111111111111111111111111", "positions_angstrom": [[2.521, 5.418, 11.347], [7.758, 8.248, 9.812], [9.781, 2.114, 12.094], [5.884, 2.443, 5.55], [0.739, 1.608, 11.575], [0.564, 1.267, 5.465], [9.618, 7.429, 18.174], [8.22, 1.629, 8.35], [8.78, 5.964, 9.367], [4.078, 5.186, 10.573], [4.979, 0.571, 7.316], [3.121, 4.092, 7.733], [4.191, 8.21, 16.789], [0.54, 9.224, 9.769], [10.398, 5.422, 11.385], [8.508, 2.124, 5.311], [9.344, 9.065, 11.774], [9.2, 8.319, 5.927], [1.538, 8.196, 9.022], [8.0, 7.351, 5.321], [5.699, 1.172, 9.701], [5.835, 0.018, 8.569], [7.991, 8.249, 11.443], [1.862, 1.843, 8.827], [3.276, 1.653, 5.681], [4.404, 7.793, 9.11], [8.408, 1.925, 9.903], [3.347, 4.929, 9.082], [1.147, 6.693, 9.493], [1.189, 6.322, 11.065], [8.166, 4.129, 11.248], [1.128, 7.756, 11.871], [7.012, 6.582, 7.598], [8.854, 5.532, 10.93], [3.934, 6.487, 6.22], [3.028, 8.498, 9.584], [9.583, 1.3, 7.547], [5.411, 6.386, 5.526], [4.66, 1.943, 6.5], [0.157, 7.94, 5.278], [6.974, 6.236, 5.997], [0.966, 0.043, 11.988], [3.181, 1.7, 9.714], [8.4, 2.546, 11.38], [1.915, 0.639, 7.736], [9.534, 1.0, 5.944], [1.792, 3.168, 7.865], [2.84, 7.321, 5.361], [8.152, 7.243, 8.559], [7.395, 0.229, 8.162], [2.162, 9.77, 5.475], [4.149, 7.168, 7.662], [7.429, 4.682, 5.679], [3.195, 5.057, 6.445], [1.643, 8.293, 5.858], [4.616, 1.33, 11.912], [4.852, 6.626, 10.162], [9.048, 9.944, 5.676], [7.467, 2.858, 7.592], [8.09, 6.664, 11.824], [4.739, 3.618, 10.636], [5.75, 1.756, 12.974], [4.41, 3.12, 7.589], [1.981, 0.748, 6.09], [4.553, 2.019, 10.439], [0.704, 1.797, 9.95], [5.45, 9.026, 8.982], [1.928, 2.478, 12.239], [7.337, 3.072, 5.984], [9.196, 7.953, 7.53], [1.437, 8.235, 7.455], [0.408, 9.154, 11.39], [7.983, 9.726, 15.593], [5.233, 0.482, 17.088], [2.131, 0.483, 24.28], [0.379, 6.881, 24.705], [4.66, 5.307, 12.299], [2.135, 9.73, 22.696], [0.358, 3.37, 21.103], [5.632, 9.737, 22.693], [9.13, 0.484, 24.278], [5.632, 7.21, 22.894], [7.697, 7.488, 19.361], [5.631, 0.487, 24.277], [6.28, 0.867, 19.768], [6.405, 5.797, 14.604], [5.631, 1.96, 22.887], [5.577, 9.634, 20.623], [7.383, 8.324, 23.176], [7.382, 4.441, 24.65], [5.631, 5.736, 24.281], [0.383, 3.069, 23.178], [3.883, 4.44, 24.653], [10.146, 1.068, 16.979], [2.07, 4.275, 20.492], [9.578, 9.684, 17.06], [4.781, 5.398, 17.294], [7.34, 3.495, 20.984], [3.913, 8.536, 21.065], [2.326, 6.222, 17.47], [0.382, 4.439, 24.65], [9.132, 7.205, 22.884], [2.525, 0.488, 18.161], [7.385, 6.884, 24.703], [6.057, 6.177, 19.532], [7.382, 3.073, 23.176], [2.132, 7.202, 22.89], [3.091, 0.116, 15.357], [3.88, 8.322, 23.18], [9.229, 4.46, 20.435], [7.382, 9.691, 24.651], [0.38, 9.689, 24.647], [1.296, 4.762, 13.675], [2.132, 1.952, 22.889], [7.225, 8.557, 20.987], [0.874, 4.294, 16.783], [3.88, 6.882, 24.708], [5.444, 4.611, 20.575], [9.133, 1.955, 22.889], [8.555, 4.856, 18.375], [3.902, 3.214, 20.944], [4.359, 1.514, 15.498], [3.881, 3.073, 23.178], [4.138, 6.985, 18.546], [5.81, 3.258, 19.052], [2.543, 9.366, 16.828], [2.131, 5.733, 24.282], [5.631, 4.488, 22.695], [3.881, 1.632, 24.704], [3.883, 9.69, 24.654], [3.064, 4.613, 16.548], [7.38, 1.634, 24.702], [9.129, 9.733, 22.693], [7.867, 9.323, 18.168], [6.204, 9.152, 16.935], [9.132, 4.482, 22.692], [0.382, 1.63, 24.708], [0.626, 8.279, 21.026], [0.297, 1.569, 18.762], [2.564, 8.408, 18.796], [9.131, 5.735, 24.276], [5.882, 8.509, 14.95], [0.382, 8.318, 23.176], [2.134, 4.481, 22.697], [0.015, 5.86, 17.464], [4.111, 1.763, 18.9], [6.923, 3.428, 16.286], [2.793, 2.98, 15.139], [7.075, 5.16, 16.765], [5.182, 6.87, 13.693], [6.967, 9.633, 14.142], [9.036, 5.682, 16.033], [4.959, 2.856, 13.879], [6.977, 7.058, 17.206], [3.602, 5.588, 20.028], [0.539, 5.252, 19.484], [6.943, 8.865, 12.526], [0.074, 10.052, 18.909], [8.631, 6.276, 20.57], [3.957, 7.913, 12.961], [5.941, 0.615, 14.138], [7.273, 2.286, 19.635], [5.538, 8.577, 18.87], [2.898, 4.004, 13.326], [9.006, 2.35, 19.33], [0.738, 8.76, 16.359], [3.875, 0.511, 20.35], [4.081, 2.793, 17.178], [7.176, 2.016, 12.3], [2.134, 2.926, 18.96], [1.81, 9.612, 20.337], [3.589, 5.462, 14.772], [1.234, 0.923, 20.597]]}, "run_times": ["melt and quench of 2 cells with the learned potential PET-MAD, 64 runs (173 atoms): 2,999 to 6,741 s each on 4 vCPUs (AMD EPYC, Intel Xeon).", "r²SCAN relaxation, 126 runs (173 atoms): 633 to 6,068 s each on 16 vCPUs (AMD EPYC, Intel Xeon).", "HSE06 single point, 4 runs (173 atoms): 687 to 966 s each on 16 vCPUs (AMD EPYC, Intel Xeon)."]}